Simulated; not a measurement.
{"formula": "KLi6BiO6", "space_group": "R-3m", "property": "spin–orbit splittings at the band edges", "method": {"name": "r²SCAN with spin–orbit coupling", "program": "dft", "known_error": "In our tests on 11 semiconductors with no atom heavier than tellurium, r²SCAN's split-off energies were typically 5% under the measured ones (in Carrier and Wei, arXiv:cond-mat/0403409), while its gaps are usually too narrow, and its spin splittings have had only one test against measurement (Sakano et al., arXiv:1205.3005)."}, "notes": ["The bands, and so the gap, were made self-consistent with spin–orbit coupling, with no atom moved.", "The crystal has an inversion, which with time reversal keeps every level twofold, so no band's spins are split.", "The remaining notes are on the crystal's structure and ground state.", "The gap in r²SCAN is typically 20 to 30% too narrow, by our tests."], "values": {"r²SCAN_gap_without_the_coupling_eV": 2.32, "r²SCAN_gap_with_the_coupling_eV": 2.36, "valence_top_at": "Γ", "conduction_bottom_at": "Γ", "valence_spin_splitting_meV": 0, "valence_spin_splitting_coefficient_α_eV_Å": 0, "conduction_spin_splitting_meV": 0, "conduction_spin_splitting_coefficient_α_eV_Å": 0}, "structure": {"cell": {"a": 8.399, "c": 7.287}, "sites": [["K", "3a", 0, 0, 0], ["Li", "18g", 0.3448, 0, 0.5], ["Bi", "3b", 0, 0, 0.5], ["O", "18h", 0.1237, 0.8763, 0.6557]], "relaxed_in": "r²SCAN", "starting_structure": "a measured one from the Crystallography Open Database"}, "ground_state": {"method": "r²SCAN", "program": "dft", "energy_above_hull_meV_per_atom": 0, "magnetic_order": "none"}, "notes_on_the_results": {"notes": ["Without the coupling, neither edge is a threefold level that lies clear of the other bands, so no split-off energy is given."]}, "run_times": {"this_property": ["r²SCAN+SOC single point with band energies (14 atoms, 80 k-points, with a search for the band edges over many further k-points): 11 s on 16 vCPUs (AMD EPYC)."]}}